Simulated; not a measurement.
{"property": "adsorption energy", "adsorbate": "ZnMe2", "adsorbate_name": "dimethylzinc", "adsorbate_formula": "C2H6Zn", "surface": "Ru(0001), with a full layer of H in fcc hollows", "series": ["Adsorption of ZnMe2 on Ru(0001), changing how the surface is ended"], "definition": "The energy of the slab with one adsorbate, less those of the relaxed clean slab and the free adsorbate, so that a negative one means binding. It has no zero-point, thermal or spin–orbit term.", "method": "Plane-wave PAW DFT, with a dipole correction and Gaussian smearing of 0.2 eV, extrapolated to none. r²SCAN+rVV10 relaxed the slabs at a cutoff of 570 eV with a shifted 2×2 mesh, and their energies are single points with a shifted 3×3 mesh. rev-vdW-DF2 and vdW-DF2 each relaxed the lowest structure and its references again, with no search of its own (so a looser form may be lower in it) and with the slab scaled to its own lattice, at 510 eV (570 for vdW-DF2). The free adsorbate is in a box, at Γ with 0.01 eV of smearing, relaxed from a conformer that the learned potential OrbMol chose. The DFT code's cutoffs are the middle of a smooth edge, and its single points have its search for lower electronic states. The slab's runs have no spin.", "slab": "The slab was cut from the bulk crystal, with 4 atomic layers. The lowest 2 are held at the bulk's places. Its cell has 64 Ru and 16 H, and one adsorbate on one side, which is 0.99 per nm².", "search": "The learned potential PET-MAD with D3 and another learned potential proposed poses from 240 starts and 48 further moves. DFT took a few steps in 10 trials, and went on to relax 5. The search was for the whole molecule, and didn't look for its reactions, whose products may lie much lower. Starts were put in contact, so a barrier may lie between the gas and a structure here.", "known_errors": "This sort of face wasn't checked against measurements. On others r²SCAN+rVV10 mostly bound small adsorbates too strongly, with mean errors of 23% for atoms, radicals and CO on bare metals, 31% for other molecules there and 41% on bare conducting compounds. Against the RPA on its own structures, on Cu, Ru, Mo and TiN, r²SCAN+rVV10 bound molecules more strongly by 0.42 eV on average (44%, in 38 cases), and atoms and radicals by 0.45 eV (12%, in 17). rev-vdW-DF2 did so by 21% and 13%. In 70 random cases, two searches that were at least as thorough as this one differed by over 0.05 eV in five (by up to 1.2 eV, or about 50%), and in a sixth only one of them found a minimum with the molecule whole. So a lower structure is missed in a few per cent or more. In 25 cases, 1.3 to 2 times the area moved the energy by 0.02 eV on average (1%), and 0.19 at most. On ten metallic faces two more held layers moved CO's and O's energies by 0.06 eV on average (2%), and by 0.13 at most.", "adsorption_energy_eV": {"r²SCAN+rVV10": -0.45, "rev-vdW-DF2": -0.34, "vdW-DF2": -0.34}, "agreement": "The 3 functionals agree on the sign. They span 0.11 eV, or 24% of r²SCAN+rVV10's value.", "in_r²SCAN+rVV10": {"geometry": {"about": "A bond here is a distance within 0.4 Å of the sum of two covalent radii, or 0.3 Å with H.", "binding": "No atom of it is within bonding distance of the surface, and it has no ordinary hydrogen bond.", "pair_that_comes_nearest_to_a_bond_ang": {"adsorbate Zn to surface Ru": 3.7}, "height_of_its_lowest_Zn_over_the_outermost_Ru_ang": 3.69, "largest_move_in_the_slab_but_for_H_ang": {"Ru": 0.01}, "shortest_distance_to_its_periodic_images_ang": 5.82}, "parts_of_the_energy_eV": {"straining_the_slab": 0.0, "straining_the_adsorbate": 0.01, "between_its_periodic_images_without_the_slab": 0.0, "joining_the_two_in_those_shapes": -0.46}, "rVV10's_term_within_the_whole_eV": -0.31, "bader_charges_e": {"net_on_the_adsorbate's_atoms": -0.01}, "dipole_of_the_free_adsorbate_debye": 0.0, "work_function_clean_and_covered_eV": [5.08, 5.05], "d_band_centre_of_the_clean_site_from_the_fermi_level_eV": {"Ru": -1.82}, "other_relaxed_structures": [{"binding": "It is split into CH3Zn (bonded to the surface's Ru) and CH3 (bonded to the surface's Ru). Within the adsorbate 1 Zn–C bond opened.", "energy_from_the_same_zero_eV": -0.04}], "structure": {"about": "In Å, from the slab's nearest atom, with z along the outward normal.", "cell_ang": [[10.788, 0.0, 0.0], [-5.394, 9.343, 0.0], [0.0, 0.0, 28.0]], "adsorbate": ["Zn 1.69 0.77 2.65", "C -0.04 1.61 2.75", "H -0.33 1.76 3.80", "H -0.81 1.01 2.27", "H -0.03 2.60 2.27", "C 3.41 -0.07 2.77", "H 3.41 -1.06 2.32", "H 4.18 0.53 2.27", "H 3.71 -0.18 3.82"], "nearest_atoms_of_the_slab": ["H 0.00 0.00 0.00", "H 5.39 0.00 0.00", "H -1.36 2.34 0.00", "H 2.68 0.00 -0.01", "H 1.35 2.33 0.00", "H 4.04 -2.33 0.00", "H 4.04 2.35 0.00", "H -0.01 4.68 0.01", "H -2.70 0.00 0.01", "Ru 4.04 0.78 -1.04", "Ru -0.01 3.12 -1.04", "Ru -1.36 0.78 -1.04", "H 1.34 -2.33 0.01", "Ru 2.69 -1.56 -1.03", "Ru 1.34 0.78 -1.03", "H 6.74 2.34 0.01"]}}, "as_the_other_functionals_relaxed_it": {"rev-vdW-DF2": {"lattice_longer_by_percent": 0.5, "distance_from_its_Zn_to_Ru_ang": 3.88}, "vdW-DF2": {"lattice_longer_by_percent": 3.6, "distance_from_its_Zn_to_Ru_ang": 4.09}}, "orbital_levels_from_the_vacuum_eV": {"about": "An empty level within 1.2 eV of the vacuum is left out.", "r²SCAN+rVV10": {"free_adsorbate": {"highest_filled": -6.28}}}, "runs_below": "They are those on the slab with its adsorbate, and any that ran out of memory. The references' had like inputs, and are left out with their warnings. The first steps were stopped after six on purpose, which the DFT code can call a failure.", "run_times": ["relaxations with a learned potential, and not DFT (89 atoms): 23 s on one shared H100.", "search for poses with the learned potential PET-MAD-S 1.6.0 and D3 (89 atoms): 1,078 s on 16 vCPUs (AMD EPYC).", "r²SCAN+rVV10 first steps from several poses in the DFT code, 3 runs (89 atoms): 1,002 to 1,394 s each on 8 vCPUs (AMD EPYC, Intel Xeon).", "r²SCAN+rVV10 relaxation, 4 runs (89 atoms): 82 to 264 s each on 8 vCPUs (AMD EPYC, Intel Xeon).", "r²SCAN+rVV10 single point, 5 runs (89 atoms): 341 to 850 s each on 8 vCPUs (AMD EPYC, Intel Xeon).", "rev-vdW-DF2 relaxation (89 atoms): 759 s on 8 vCPUs (Intel Xeon).", "rev-vdW-DF2 single point (89 atoms): 126 s on 8 vCPUs (AMD EPYC).", "vdW-DF2 relaxation (89 atoms): 1,097 s on 8 vCPUs (Intel Xeon).", "vdW-DF2 single point (89 atoms): 260 s on 8 vCPUs (Intel Xeon)."]}